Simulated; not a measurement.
{"series": "A free film of ZnO, about 1.5 nm thick, at its crystal's own lattice, bare", "what_changes": "the phase and its face", "about": "These values are gathered from the members' own records, and the series may have further members that aren't given here. A pair of members is compared in the methods that have both. The methods disagree on it if two put it in opposite orders, each by more than any stated margin, and it's otherwise too close to tell if one is within that margin. Signs are counted likewise. A percentage is null where the mean size is within the margin. Agreement between methods doesn't show that they're right.", "quantities": [{"quantity": "the mean surface energy of its two faces, in J/m²", "methods_and_checks": ["Single points, in VASP unless another code is named, on r²SCAN+rVV10 structures that the learned potential PET-MAD searched, at 0 K with static nuclei. One-shot HSE06 is HSE06's energy and levels on r²SCAN+rVV10's orbitals, without self-consistency. r²SCAN+rVV10's bare surface energies, as means over Wulff shapes, against 17 measured on oxides, nearly all by calorimetry on powders: 28% off on average (our mark is 25%), and 7 are too large in size; the changes between them are 79% off (mark 50%), and 37 of 49 go the right way. This missed our marks. The measurements disagree too: monoclinic ZrO2 has 3.45 J/m² by its heat of solution (Radha et al., 2009), and 1.93 by that of adsorbing water (Drazin and Castro, 2015). r²SCAN+rVV10's shifts of the outer atoms, against 18 from diffraction on TiO2, Al2O3, MgO and ZnO: 64% off on average (our mark is 40%), and 12 are too large in size; 16 of 18 have the right sign. This missed our marks. A search with twice the effort, from another seed, found a lower form, by over 0.02 J/m², in 0 of 40 bare films that keep their phase. The largest gain was 0.00 J/m², or 0% of their mean surface energy. The records give the forms so found, but a film with no such start may have missed as much."], "members": [{"member": "body-centred tetragonal (P4₂/mnm), (100) with 6 layers (1.7 nm)", "r²SCAN+rVV10": 0.922, "r²SCAN": 0.769, "PBEsol": 0.674, "LDA": 0.779, "one-shot HSE06": 0.67}, {"member": "layered hexagonal (P6₃/mmc), (0001) with 6 layers (1.3 nm)", "r²SCAN+rVV10": 0.738, "r²SCAN": 0.539, "PBEsol": 0.467, "LDA": 0.652, "one-shot HSE06": 0.377, "HSE06": 0.377}, {"member": "rock salt (Fm-3m), (100) with 8 layers (1.7 nm)", "r²SCAN+rVV10": 1.083, "r²SCAN": 0.823, "PBEsol": 0.736, "LDA": 0.968, "one-shot HSE06": 0.656}, {"member": "rock salt (Fm-3m), (110) with 10 layers (1.5 nm)", "r²SCAN+rVV10": 2.019, "r²SCAN": 1.758, "PBEsol": 1.609, "LDA": 1.827, "one-shot HSE06": 1.634}, {"member": "wurtzite (P6₃mc), (0001) with 6 layers (1.6 nm)", "note": "A film that we count as having left this phase is 0.14 J/m² lower in r²SCAN+rVV10. Its faces have over 11 μC/cm² of uncancelled charge. The relaxation of the film didn't fully settle, and a force of 0.03 eV/Å is left. The gap of the film is closed in r²SCAN+rVV10, so electrons may have moved between its faces or into empty states. Its k-mesh is then too coarse, so its energies and the vacuum's step are unsure, and no band edge is given. Any faces with which it leaves its phase are passed over, so its faces needn't be those that it has at other thicknesses."}, {"member": "wurtzite (P6₃mc), (10-10) with 6 layers (1.7 nm)", "r²SCAN+rVV10": 1.292, "r²SCAN": 1.117, "PBEsol": 1.0, "LDA": 1.134, "one-shot HSE06": 1.009}, {"member": "wurtzite (P6₃mc), (11-20) with 10 layers (1.6 nm)", "r²SCAN+rVV10": 1.35, "r²SCAN": 1.165, "PBEsol": 1.047, "LDA": 1.219, "one-shot HSE06": 1.04}, {"member": "zinc blende (F-43m), (110) with 10 layers (1.6 nm)", "r²SCAN+rVV10": 1.34, "r²SCAN": 1.155, "PBEsol": 1.036, "LDA": 1.199, "one-shot HSE06": 1.026}], "agreement": {"margin": 0.02, "all methods": {"on_each_member's_sign": {"agree": 7, "disagree": 0}, "on_each_pair's_order": {"agree": 18, "disagree": 0, "too_close_to_tell": 3}}, "r²SCAN against r²SCAN+rVV10": {"on_each_member's_sign": {"agree": 7, "disagree": 0}, "on_each_pair's_order": {"agree": 20, "disagree": 0, "too_close_to_tell": 1}, "mean_difference": -0.203, "mean_absolute_difference_as_percent_of_the_mean_size": 16.2, "mean_absolute_difference_in_changes_between_members_as_percent_of_their_mean_size": 10.3}, "PBEsol against r²SCAN+rVV10": {"on_each_member's_sign": {"agree": 7, "disagree": 0}, "on_each_pair's_order": {"agree": 20, "disagree": 0, "too_close_to_tell": 1}, "mean_difference": -0.311, "mean_absolute_difference_as_percent_of_the_mean_size": 24.9, "mean_absolute_difference_in_changes_between_members_as_percent_of_their_mean_size": 13.1}, "LDA against r²SCAN+rVV10": {"on_each_member's_sign": {"agree": 7, "disagree": 0}, "on_each_pair's_order": {"agree": 20, "disagree": 0, "too_close_to_tell": 1}, "mean_difference": -0.138, "mean_absolute_difference_as_percent_of_the_mean_size": 11.0, "mean_absolute_difference_in_changes_between_members_as_percent_of_their_mean_size": 8.4}, "one-shot HSE06 against r²SCAN+rVV10": {"on_each_member's_sign": {"agree": 7, "disagree": 0}, "on_each_pair's_order": {"agree": 18, "disagree": 0, "too_close_to_tell": 3}, "mean_difference": -0.333, "mean_absolute_difference_as_percent_of_the_mean_size": 26.7, "mean_absolute_difference_in_changes_between_members_as_percent_of_their_mean_size": 15.7}}}, {"quantity": "the film's energy over the compound's usual crystal, in meV per cation", "methods_and_checks": ["Single points, in VASP unless another code is named, on r²SCAN+rVV10 structures that the learned potential PET-MAD searched, at 0 K with static nuclei. One-shot HSE06 is HSE06's energy and levels on r²SCAN+rVV10's orbitals, without self-consistency. r²SCAN+rVV10's bare surface energies, as means over Wulff shapes, against 17 measured on oxides, nearly all by calorimetry on powders: 28% off on average (our mark is 25%), and 7 are too large in size; the changes between them are 79% off (mark 50%), and 37 of 49 go the right way. This missed our marks. The measurements disagree too: monoclinic ZrO2 has 3.45 J/m² by its heat of solution (Radha et al., 2009), and 1.93 by that of adsorbing water (Drazin and Castro, 2015). r²SCAN+rVV10's shifts of the outer atoms, against 18 from diffraction on TiO2, Al2O3, MgO and ZnO: 64% off on average (our mark is 40%), and 12 are too large in size; 16 of 18 have the right sign. This missed our marks. A search with twice the effort, from another seed, found a lower form, by over 0.02 J/m², in 0 of 40 bare films that keep their phase. The largest gain was 0.00 J/m², or 0% of their mean surface energy. The records give the forms so found, but a film with no such start may have missed as much."], "members": [{"member": "body-centred tetragonal (P4₂/mnm), (100) with 6 layers (1.7 nm)", "r²SCAN+rVV10": 248.2, "r²SCAN": 208.4, "PBEsol": 187.2, "LDA": 217.9, "one-shot HSE06": 175.3}, {"member": "layered hexagonal (P6₃/mmc), (0001) with 6 layers (1.3 nm)", "r²SCAN+rVV10": 262.2, "r²SCAN": 231.9, "PBEsol": 221.0, "LDA": 260.9, "one-shot HSE06": 209.5, "HSE06": 211.4}, {"member": "rock salt (Fm-3m), (100) with 8 layers (1.7 nm)", "r²SCAN+rVV10": 301.3, "r²SCAN": 319.9, "PBEsol": 330.7, "LDA": 353.6, "one-shot HSE06": 349.6}, {"member": "rock salt (Fm-3m), (110) with 10 layers (1.5 nm)", "r²SCAN+rVV10": 471.3, "r²SCAN": 484.9, "PBEsol": 484.1, "LDA": 509.3, "one-shot HSE06": 518.3}, {"member": "wurtzite (P6₃mc), (0001) with 6 layers (1.6 nm)", "note": "A film that we count as having left this phase is 0.14 J/m² lower in r²SCAN+rVV10. Its faces have over 11 μC/cm² of uncancelled charge. The relaxation of the film didn't fully settle, and a force of 0.03 eV/Å is left. The gap of the film is closed in r²SCAN+rVV10, so electrons may have moved between its faces or into empty states. Its k-mesh is then too coarse, so its energies and the vacuum's step are unsure, and no band edge is given. Any faces with which it leaves its phase are passed over, so its faces needn't be those that it has at other thicknesses.", "r²SCAN+rVV10": 374.6, "r²SCAN": 348.1, "PBEsol": 311.4, "LDA": 312.7}, {"member": "wurtzite (P6₃mc), (10-10) with 6 layers (1.7 nm)", "r²SCAN+rVV10": 225.9, "r²SCAN": 195.3, "PBEsol": 174.7, "LDA": 198.1, "one-shot HSE06": 176.3}, {"member": "wurtzite (P6₃mc), (11-20) with 10 layers (1.6 nm)", "r²SCAN+rVV10": 245.1, "r²SCAN": 211.6, "PBEsol": 190.1, "LDA": 221.4, "one-shot HSE06": 188.8}, {"member": "zinc blende (F-43m), (110) with 10 layers (1.6 nm)", "r²SCAN+rVV10": 261.5, "r²SCAN": 228.2, "PBEsol": 202.7, "LDA": 231.9, "one-shot HSE06": 209.7}], "agreement": {"margin": 3.0, "all methods": {"on_each_member's_sign": {"agree": 8, "disagree": 0}, "on_each_pair's_order": {"agree": 24, "disagree": 2, "too_close_to_tell": 2}}, "r²SCAN against r²SCAN+rVV10": {"on_each_member's_sign": {"agree": 8, "disagree": 0}, "on_each_pair's_order": {"agree": 26, "disagree": 1, "too_close_to_tell": 1}, "mean_difference": -20.2, "mean_absolute_difference_as_percent_of_the_mean_size": 9.5, "mean_absolute_difference_in_changes_between_members_as_percent_of_their_mean_size": 26.3}, "PBEsol against r²SCAN+rVV10": {"on_each_member's_sign": {"agree": 8, "disagree": 0}, "on_each_pair's_order": {"agree": 25, "disagree": 1, "too_close_to_tell": 2}, "mean_difference": -36.0, "mean_absolute_difference_as_percent_of_the_mean_size": 15.6, "mean_absolute_difference_in_changes_between_members_as_percent_of_their_mean_size": 42.5}, "LDA against r²SCAN+rVV10": {"on_each_member's_sign": {"agree": 8, "disagree": 0}, "on_each_pair's_order": {"agree": 25, "disagree": 2, "too_close_to_tell": 1}, "mean_difference": -10.5, "mean_absolute_difference_as_percent_of_the_mean_size": 11.1, "mean_absolute_difference_in_changes_between_members_as_percent_of_their_mean_size": 48.7}, "one-shot HSE06 against r²SCAN+rVV10": {"on_each_member's_sign": {"agree": 7, "disagree": 0}, "on_each_pair's_order": {"agree": 18, "disagree": 1, "too_close_to_tell": 2}, "mean_difference": -26.9, "mean_absolute_difference_as_percent_of_the_mean_size": 18.8, "mean_absolute_difference_in_changes_between_members_as_percent_of_their_mean_size": 66.5}}}, {"quantity": "the film's gap, in eV", "methods_and_checks": ["Single points, in VASP unless another code is named, on r²SCAN+rVV10 structures that the learned potential PET-MAD searched, at 0 K with static nuclei. One-shot HSE06 is HSE06's energy and levels on r²SCAN+rVV10's orbitals, without self-consistency. The crystals' ionisation energies in HSE06, one-shot or self-consistent, against 9 from photoemission on oxides and GaN: 7% off on average (our mark is 10%), and 3 are too large in size; the changes between them are 71% off (mark 50%), and 24 of 27 go the right way. This missed our marks. A search with twice the effort, from another seed, found a lower form, by over 0.02 J/m², in 0 of 40 bare films that keep their phase. The largest gain was 0.00 J/m², or 0% of their mean surface energy. The records give the forms so found, but a film with no such start may have missed as much. One-shot gaps are wider than self-consistent ones by 10% in TiO2, 32% in CeO2, and within 5% of them in our other compounds that had both."], "members": [{"member": "body-centred tetragonal (P4₂/mnm), (100) with 6 layers (1.7 nm)", "r²SCAN+rVV10": 1.21, "one-shot HSE06": 2.61}, {"member": "layered hexagonal (P6₃/mmc), (0001) with 6 layers (1.3 nm)", "r²SCAN+rVV10": 1.63, "one-shot HSE06": 2.99, "HSE06": 2.92}, {"member": "rock salt (Fm-3m), (100) with 8 layers (1.7 nm)", "r²SCAN+rVV10": 1.4, "one-shot HSE06": 2.57}, {"member": "rock salt (Fm-3m), (110) with 10 layers (1.5 nm)", "r²SCAN+rVV10": 0.57, "one-shot HSE06": 1.81}, {"member": "wurtzite (P6₃mc), (0001) with 6 layers (1.6 nm)", "note": "A film that we count as having left this phase is 0.14 J/m² lower in r²SCAN+rVV10. Its faces have over 11 μC/cm² of uncancelled charge. The relaxation of the film didn't fully settle, and a force of 0.03 eV/Å is left. The gap of the film is closed in r²SCAN+rVV10, so electrons may have moved between its faces or into empty states. Its k-mesh is then too coarse, so its energies and the vacuum's step are unsure, and no band edge is given. Any faces with which it leaves its phase are passed over, so its faces needn't be those that it has at other thicknesses."}, {"member": "wurtzite (P6₃mc), (10-10) with 6 layers (1.7 nm)", "r²SCAN+rVV10": 1.1, "one-shot HSE06": 2.45}, {"member": "wurtzite (P6₃mc), (11-20) with 10 layers (1.6 nm)", "r²SCAN+rVV10": 1.45, "one-shot HSE06": 2.78}, {"member": "zinc blende (F-43m), (110) with 10 layers (1.6 nm)", "r²SCAN+rVV10": 1.3, "one-shot HSE06": 2.62}], "agreement": {"margin": 0.05, "all methods": {"on_each_member's_sign": {"agree": 7, "disagree": 0}, "on_each_pair's_order": {"agree": 17, "disagree": 0, "too_close_to_tell": 4}}, "one-shot HSE06 against r²SCAN+rVV10": {"on_each_member's_sign": {"agree": 7, "disagree": 0}, "on_each_pair's_order": {"agree": 17, "disagree": 0, "too_close_to_tell": 4}, "mean_difference": 1.31, "mean_absolute_difference_as_percent_of_the_mean_size": 105.9, "mean_absolute_difference_in_changes_between_members_as_percent_of_their_mean_size": 23.6}}}, {"quantity": "the crystal's ionisation energy through the film's faces, as their mean, in eV", "methods_and_checks": ["Single points, in VASP unless another code is named, on r²SCAN+rVV10 structures that the learned potential PET-MAD searched, at 0 K with static nuclei. One-shot HSE06 is HSE06's energy and levels on r²SCAN+rVV10's orbitals, without self-consistency. The crystals' ionisation energies in HSE06, one-shot or self-consistent, against 9 from photoemission on oxides and GaN: 7% off on average (our mark is 10%), and 3 are too large in size; the changes between them are 71% off (mark 50%), and 24 of 27 go the right way. This missed our marks. A search with twice the effort, from another seed, found a lower form, by over 0.02 J/m², in 0 of 40 bare films that keep their phase. The largest gain was 0.00 J/m², or 0% of their mean surface energy. The records give the forms so found, but a film with no such start may have missed as much. One-shot gaps are wider than self-consistent ones by 10% in TiO2, 32% in CeO2, and within 5% of them in our other compounds that had both."], "members": [{"member": "body-centred tetragonal (P4₂/mnm), (100) with 6 layers (1.7 nm)", "r²SCAN+rVV10": 6.08, "one-shot HSE06": 7.17}, {"member": "layered hexagonal (P6₃/mmc), (0001) with 6 layers (1.3 nm)", "r²SCAN+rVV10": 5.68, "one-shot HSE06": 6.68, "HSE06": 6.36}, {"member": "rock salt (Fm-3m), (100) with 8 layers (1.7 nm)", "r²SCAN+rVV10": 5.31, "one-shot HSE06": 6.33}, {"member": "rock salt (Fm-3m), (110) with 10 layers (1.5 nm)", "r²SCAN+rVV10": 5.61, "one-shot HSE06": 6.62}, {"member": "wurtzite (P6₃mc), (0001) with 6 layers (1.6 nm)", "note": "A film that we count as having left this phase is 0.14 J/m² lower in r²SCAN+rVV10. Its faces have over 11 μC/cm² of uncancelled charge. The relaxation of the film didn't fully settle, and a force of 0.03 eV/Å is left. The gap of the film is closed in r²SCAN+rVV10, so electrons may have moved between its faces or into empty states. Its k-mesh is then too coarse, so its energies and the vacuum's step are unsure, and no band edge is given. Any faces with which it leaves its phase are passed over, so its faces needn't be those that it has at other thicknesses."}, {"member": "wurtzite (P6₃mc), (10-10) with 6 layers (1.7 nm)", "r²SCAN+rVV10": 6.26, "one-shot HSE06": 7.32}, {"member": "wurtzite (P6₃mc), (11-20) with 10 layers (1.6 nm)", "r²SCAN+rVV10": 6.25, "one-shot HSE06": 7.31}, {"member": "zinc blende (F-43m), (110) with 10 layers (1.6 nm)", "r²SCAN+rVV10": 6.19, "one-shot HSE06": 7.24}], "agreement": {"margin": 0.05, "all methods": {"on_each_member's_sign": {"agree": 7, "disagree": 0}, "on_each_pair's_order": {"agree": 20, "disagree": 0, "too_close_to_tell": 1}}, "one-shot HSE06 against r²SCAN+rVV10": {"on_each_member's_sign": {"agree": 7, "disagree": 0}, "on_each_pair's_order": {"agree": 20, "disagree": 0, "too_close_to_tell": 1}, "mean_difference": 1.04, "mean_absolute_difference_as_percent_of_the_mean_size": 17.6, "mean_absolute_difference_in_changes_between_members_as_percent_of_their_mean_size": 8.8}}}, {"quantity": "the mean surface stress, in N/m", "methods_and_checks": ["Single points, in VASP unless another code is named, on r²SCAN+rVV10 structures that the learned potential PET-MAD searched, at 0 K with static nuclei. One-shot HSE06 is HSE06's energy and levels on r²SCAN+rVV10's orbitals, without self-consistency. It hasn't been checked against measurements. A search with twice the effort, from another seed, found a lower form, by over 0.02 J/m², in 0 of 40 bare films that keep their phase. The largest gain was 0.00 J/m², or 0% of their mean surface energy. The records give the forms so found, but a film with no such start may have missed as much."], "members": [{"member": "body-centred tetragonal (P4₂/mnm), (100) with 6 layers (1.7 nm)", "r²SCAN+rVV10": -1.16}, {"member": "layered hexagonal (P6₃/mmc), (0001) with 6 layers (1.3 nm)", "r²SCAN+rVV10": 2.84}, {"member": "rock salt (Fm-3m), (100) with 8 layers (1.7 nm)", "r²SCAN+rVV10": 4.27}, {"member": "rock salt (Fm-3m), (110) with 10 layers (1.5 nm)", "r²SCAN+rVV10": 2.17}, {"member": "wurtzite (P6₃mc), (0001) with 6 layers (1.6 nm)", "note": "A film that we count as having left this phase is 0.14 J/m² lower in r²SCAN+rVV10. Its faces have over 11 μC/cm² of uncancelled charge. The relaxation of the film didn't fully settle, and a force of 0.03 eV/Å is left. The gap of the film is closed in r²SCAN+rVV10, so electrons may have moved between its faces or into empty states. Its k-mesh is then too coarse, so its energies and the vacuum's step are unsure, and no band edge is given. Any faces with which it leaves its phase are passed over, so its faces needn't be those that it has at other thicknesses."}, {"member": "wurtzite (P6₃mc), (10-10) with 6 layers (1.7 nm)", "r²SCAN+rVV10": -1.33}, {"member": "wurtzite (P6₃mc), (11-20) with 10 layers (1.6 nm)", "r²SCAN+rVV10": -0.51}, {"member": "zinc blende (F-43m), (110) with 10 layers (1.6 nm)", "r²SCAN+rVV10": -0.76}]}, {"quantity": "the polar shift in the film's middle, as a percentage of the crystal's", "methods_and_checks": ["Single points, in VASP unless another code is named, on r²SCAN+rVV10 structures that the learned potential PET-MAD searched, at 0 K with static nuclei. One-shot HSE06 is HSE06's energy and levels on r²SCAN+rVV10's orbitals, without self-consistency. It hasn't been checked against measurements. A search with twice the effort, from another seed, found a lower form, by over 0.02 J/m², in 0 of 40 bare films that keep their phase. The largest gain was 0.00 J/m², or 0% of their mean surface energy. The records give the forms so found, but a film with no such start may have missed as much."], "members": [{"member": "wurtzite (P6₃mc), (0001) with 6 layers (1.6 nm)", "note": "A film that we count as having left this phase is 0.14 J/m² lower in r²SCAN+rVV10. Its faces have over 11 μC/cm² of uncancelled charge. The relaxation of the film didn't fully settle, and a force of 0.03 eV/Å is left. The gap of the film is closed in r²SCAN+rVV10, so electrons may have moved between its faces or into empty states. Its k-mesh is then too coarse, so its energies and the vacuum's step are unsure, and no band edge is given. Any faces with which it leaves its phase are passed over, so its faces needn't be those that it has at other thicknesses.", "r²SCAN+rVV10": 57.0}, {"member": "wurtzite (P6₃mc), (10-10) with 6 layers (1.7 nm)", "r²SCAN+rVV10": 100.0}, {"member": "wurtzite (P6₃mc), (11-20) with 10 layers (1.6 nm)", "r²SCAN+rVV10": 100.0}]}]}